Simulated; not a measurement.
{"formula": "RbBaVSe4", "space_group": "P2_1/m", "property": "effective masses", "method": {"name": "r²SCAN+rVV10 without spin–orbit coupling or phonons, as the bare bands' conductivity masses, averaged over each edge's carriers at 300 K", "program": "The DFT code and BoltzTraP2 26.3.1", "known_error": "In our tests against HSE06 with spin–orbit coupling, r²SCAN's mean masses were 8% off for the electrons of 12 semiconductors and 13% off for the holes of nine, which were mostly too light."}, "notes": ["A carrier's mass is the harmonic mean over directions.", "The distance to the next band is the least at one k-point, among the states within 0.1 eV of the edge.", "Values are capped at 50 mₑ. A heavier mass is only rough, and the interpolation's noise can make it far too light.", "Coordinates of k are in the reciprocal axes of the conventional cell.", "The remaining notes are on the crystal's structure and ground state.", "The gap in r²SCAN+rVV10 is typically 20 to 30% too narrow, by our tests."], "values": {"electron_mass_mₑ": 2.6, "electron_masses_by_direction_mₑ": {"along b": 1.4, "at 4° from a": 4.0, "at 4° from the normal to the ab plane": 4.4}, "electron_density_of_states_mass_mₑ": 3.5, "effective_density_of_conduction_states_at_300_K_per_cm3": 1.7e+20, "conduction_bottom_at": "Γ", "distance_to_the_next_conduction_band_eV": 0.01, "hole_mass_mₑ": 1.2, "hole_masses_by_direction_mₑ": {"along b": 0.48, "along a": 2.1, "normal to the ab plane": "over 50"}, "hole_density_of_states_mass_mₑ": 2.6, "effective_density_of_valence_states_at_300_K_per_cm3": 1.1e+20, "valence_top_at": "zone-boundary point k = (0.5, 0, 0)", "distance_to_the_next_valence_band_eV": 0.09}, "structure": {"cell": {"a": 6.827, "b": 7.008, "c": 9.674, "beta": 109.51}, "sites": [["Rb", "2e", 0.172, 0.25, 0.4086], ["Ba", "2e", 0.2828, 0.25, 0.9693], ["V", "2e", 0.6741, 0.25, 0.786], ["Se", "2e", 0.8409, 0.25, 0.0361], ["Se", "2e", 0.8981, 0.25, 0.6593], ["Se", "4f", 0.4626, 0.5067, 0.7281]], "relaxed_in": "r²SCAN+rVV10", "starting_structure": "a calculated one from the Alexandria database"}, "ground_state": {"method": "r²SCAN+rVV10", "program": "dft", "energy_above_hull_meV_per_atom": 0, "magnetic_order": "none"}, "notes_on_the_results": {"notes": ["Holes, whose edge lies at the zone-boundary point k = (0.5, 0, 0): 0.48 mₑ along b, 2.06 along a and 87 normal to the ab plane, with a harmonic mean of 1.17. Their density-of-states mass, with all bands and valleys, is 2.65 mₑ. At the edge's own wavevector, the next band lies 0.12 eV lower. Among the states within 0.1 eV of the edge, that vertical distance falls to about 0.09 eV."]}, "run_times": {"this_property": ["r²SCAN+rVV10 single point with band energies, 5 runs (14 atoms, 24 k-points): from 7 s (bands at 42 k-points) to 60 s (bands at 320 k-points) on 16 vCPUs, summing to 2.5 min.", "r²SCAN+rVV10 single point with band energies (14 atoms, 24 k-points, bands at 1 k-point): 8 s on 4 vCPUs (AMD EPYC).", "BoltzTraP2, band interpolation and Boltzmann transport (14 atoms, 8 bands, 528 irreducible k-points): 4 s on 4 vCPUs (Intel Xeon).", "Together these used 40 vCPU-minutes."]}}